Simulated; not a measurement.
{"formula": "Rb3TlMn2Cl9", "space_group": "P-3m1", "property": "magnetic ground state among collinear orders", "method": {"name": "r²SCAN+U+rVV10 (U = 1.7 eV on Mn)", "program": "dft", "known_error": "On oxides and halides with a U in our tests, it told rightly whether a magnet has a net moment or is an antiferromagnet in 158 of 184, missed measured ordered moments by 0.3 μB on average, and gave an order to 10 of 11 that really have none. Its competing phases and elements may have used any of our builds. Put on one zero, their energies agreed within 0.13 meV per atom in nine of ten, but about one magnetic run in fifty ended in another state."}, "notes": ["The moments are spins alone, and a site's is that within a sphere whose radius is about 0.4 of its atom's shortest bond.", "A label such as Cl2 counts that element's sites, in the structure's order.", "The values with spin–orbit coupling rest on a further run, with no atom moved and the spins started along c. All the others leave it out."], "caution": "Some of these results are doubtful; see the notes after them.", "structure": {"cell": {"a": 7.284, "c": 9.022}, "sites": [["Rb", "1a", 0, 0, 0], ["Rb", "2d", "1/3", "2/3", 0.3292], ["Tl", "1b", 0, 0, 0.5], ["Mn", "2d", "1/3", "2/3", 0.8445], ["Cl", "3e", 0.5, 0, 0], ["Cl", "6i", 0.1754, 0.8246, 0.6838]], "relaxed_in": "r²SCAN+U+rVV10 (U = 1.7 eV on Mn)", "starting_structure": "a calculated one from the Alexandria database"}, "values": {"magnetic_order": "antiferromagnetic", "kind_of_order_is_decided_in_this_method": true, "net_moment_μB_per_formula_unit": 0.0, "site_moments_μB": {"Tl": [0.19, -0.19], "Mn": [4.36, -4.36], "Cl2": [0.03, -0.03]}, "with_spin_orbit": {"sizes_of_spin_moments_μB": {"Tl": 0.2, "Mn": 4.36}}, "without_it_on_the_same_k_points": {"sizes_of_spin_moments_μB": {"Tl": 0.2, "Mn": 4.36}}, "list_of_orders": [{"order": "the ground state's order (spins opposed in all of the Mn–Mn pairs at 5.06 Å and none at 7.51 Å)", "energy_meV_per_magnetic_atom": -17.9}, {"order": "parallel spins", "energy_meV_per_magnetic_atom": 0}, {"order": "spins opposed in 2/3 of the Mn–Mn pairs at 5.06 Å and 2/3 at 7.51 Å", "energy_meV_per_magnetic_atom": 11.4}, {"order": "spins opposed in 1/3 of the Mn–Mn pairs at 5.06 Å and 2/3 at 7.51 Å", "energy_meV_per_magnetic_atom": 18.4}]}, "ground_state": {"method": "r²SCAN+U+rVV10", "program": "dft", "energy_above_hull_meV_per_atom": 42}, "notes_on_the_results": {"notes": ["By their coarse meshes of k-points, the list's energies can be several meV off.", "The crystal's relaxation moved far from the starting structure.", "Spins are opposed in all of the Mn–Mn pairs at 5.06 Å and in none at 7.28 Å. The spins form (001) layers 2.8 to 6.2 Å apart, two up and two down. The pairs that Cl bridges at over 140° are Mn–Cl–Mn at 5.06 Å (180°), all opposed.", "This is the lowest state found from 13 collinear starts. The list's distances and energies, per Mn, are from rougher runs with fewer k-points, on the structure relaxed from parallel spins. With the full k-points, and relaxed only where that promised a gain, this state lies 17.0 meV per Mn below parallel spins. Relaxing this order promised next to no gain, so its structure is the one to which the parallel start relaxed. The list leaves out further states, from +36 up.", "The electrons with a U may settle in several states, and this is the lowest that a search found in this cell.", "The ground state's Fermi level lies about 1.1 eV below a gap of about 2.7 eV, with 2 holes between them for every 30 atoms.", "The crystal comes out as a metal with its U, which suits insulators: a U favours moments, and an order of charges or orbitals that would open a gap can be missed."]}}